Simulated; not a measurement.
{"formula": "BiInO3", "space_group": "Pna2_1", "property": "point defect", "of": {"defect": "Bi on In's site"}, "method": {"name": "r²SCAN supercell at one k-point, searched from several starting structures in PBEsol, relaxed in VASP, given its energies by single points in our DFT code, corrected for its size, and set against HSE06's band edges", "program": "VASP 6.6.1 for the supercells' structures, with our DFT code for their energies, our DFT code for the band edges and the permittivity, and pydefect 0.10.1 for the correction", "known_error": "This sort of defect wasn't checked systematically, but donors' levels deeper than 0.1 eV were 0.4 eV from measured ones on average, and anion vacancies' 0.6 eV; formation energies were 0.5 eV off for Schottky and Frenkel pairs, nearly all in halides, and a like calculation of neutral oxygen vacancies was 0.8 eV off. All those tests but the oxygen vacancies' had VASP's energies for the supercells, and not our DFT code's. The cells weren't relaxed again in our DFT code, which would usually change the energies only slightly. A capture's relaxation and emission peak are more sensitive to that."}, "notes": ["Charges from +2 to 0 were calculated, in a supercell of 80 atoms whose images lie 11.2 Å apart. There, at one mean-value k-point, away from Γ, VASP relaxed nine defect structures with PBEsol, and then, with r²SCAN, the best at each charge that the defect held. A relaxation stops, often at its first step in the second functional, once it is predicted to gain under 4 meV more in the first or 8 meV in the second, and that gain is counted. One that runs out of steps may have up to 50 meV left. The size correction (after Kumagai and Oba) uses a static permittivity of 18 to 79 by axis.", "Only the nearest neighbours are listed, so longer bonds may be left out. In such a compound of Bi, HSE06's gap may be too wide as well as too narrow, and the levels' depths err with it. The edges' error also passes into the formation energies of charged states, and of those with a shallow or localised carrier.", "The remaining notes are on the crystal's structure and ground state.", "With spin–orbit coupling a gap in r²SCAN is usually too narrow, so it needn't be nearer the real one than the gap without."], "caution": "Some of these results are doubtful; see the notes after them.", "values": {"host_band_gap_eV": 4.18, "stable_charges": [2, 0], "further_charges_may_be_stable": true, "transition_levels": [{"charges": "+2/0", "above_valence_band_eV": 1.4, "below_conduction_band_eV": 2.78}], "formation_energy_with_fermi_level_at_valence_band_top_eV": {"+2": -2.16, "+1": -0.6, "0": 0.64}, "formation_energy_with_fermi_level_in_mid_gap_eV": 0.64, "growth_for_these_energies": {"favours_the_defect": "most", "chemical_potentials_from_elements_at_0_K_eV": {"Bi": 0.0, "In": -1.42}, "in_equilibrium_with": ["the phases into which the crystal would decompose, in its place", "solid Bi₂O₃ from the Materials Project"]}, "capture_of_a_carrier": {"charge_before": 2, "captures": "electron", "zero_phonon_line_eV": 2.62, "relaxation_energy_eV": 1.03, "mean_phonon_energy_meV": 66, "huang_rhys_factor": 15.6, "classical_barrier_to_nonradiative_capture_eV": 0.61, "emission_peak_if_radiative_eV": 1.59, "emission_width_at_300_K_eV": 0.66}}, "structure": {"cell": {"a": 5.965, "b": 5.624, "c": 8.436}, "sites": [["Bi", "4a", 0.062, 0.0049, 0], ["In", "4a", 0.0023, 0.5023, 0.2208], ["O", "4a", 0.0457, 0.611, 0.4619], ["O", "4a", 0.1671, 0.163, 0.2254], ["O", "4a", 0.2045, 0.197, 0.6427]], "relaxed_in": "r²SCAN", "starting_structure": "a calculated one from the Materials Project"}, "ground_state": {"method": "r²SCAN", "program": "our DFT code", "energy_above_hull_meV_per_atom": 29, "magnetic_order": "none"}, "notes_on_the_results": {"notes": ["Aligned by the mean electrostatic potential, HSE06's valence-band top lies 0.54 eV below r²SCAN's, and its conduction-band bottom 0.18 eV above r²SCAN's, whose gap is 3.45 eV with the supercell's settings. These values leave out spin–orbit coupling, which narrows the ground state's gap by 0.41 eV. Unless it is said below, a deep level stays put while those edges move, so its depth changes by that edge's shift.", "The formation energies and levels are from single points in our DFT code with r²SCAN, at the same k-point, on the structures that VASP relaxed: the perfect cell's and the defect's at charges of +2, +1 and 0. The elements' energies are our DFT code's too, as the chemical potentials are. The structures, the spins, the orbitals that decide which states count and the relaxation that follows a capture are VASP's. So are r²SCAN's own gap and band edges above, and the energy by which the perfect crystal traps a carrier, which therefore compares only roughly with the energies here.", "The level (+2/0) takes more than one electron at once (negative U), and there the charge +1 lies 0.16 eV higher.", "At a charge of +2, it has 6 O at 2.11 to 2.20 Å, where In had 6 O at 2.14 to 2.29 Å. At a charge of 0, it has 6 O at 2.29 to 2.39 Å, where In had 6 O at 2.14 to 2.29 Å.", "These energies put the crystal 29 meV per atom above its competing phases of other formulas, which is within the functional's error, so it is taken as level with them, which narrows the chemical potentials' range or fixes them.", "At a charge of +2 the defect can capture an electron from the conduction-band bottom, which frees 2.62 eV. The atoms then move, by 2.3 amu^½ Å in mass-weighted distance, and give 1.03 eV to phonons, so the emission peaks at 1.59 eV. Of that relaxation, 0.27 eV is the correction for the cell's size, mostly for the ions' polarisation beyond it. The motion and its forces are only those within the cell. By the forces that set off that motion, the phonons' mean energy is 66 meV, and so the Huang–Rhys factor is 16. That makes the band 0.61 eV wide at half its height in the cold, and 0.66 eV at 300 K. The two states' parabolas cross 0.61 eV up, which is the classical barrier to capture without light. Any error in HSE06's gap passes into these energies. This capture is at the level (+2/+1), 1.56 eV above the valence-band top and 2.62 eV below the conduction-band bottom. That isn't among the levels above, since the state at a charge of +1 misses being stable by 0.16 eV where it comes nearest. In that state, with one unpaired electron and 87% of the atoms' spin on six O and one Bi, it has 6 O at 2.22 to 2.31 Å, where In had 6 O at 2.14 to 2.29 Å. Stiff modes rule the phonons' mean energy, so the Huang–Rhys factor is a lower bound. The electron is taken from its band's edge, though by this method it first traps itself in this crystal, by 0.51 eV, which would lower the zero-phonon line by as much. In our tests in GaN, this method's emission peaks were 0.15 to 0.9 eV too low.", "No run was made at a negative charge, since the search stops where PBEsol shows no level of the defect's own for more electrons, so such a state isn't ruled out.", "O₂ is taken as no richer than at 1000 K and 1 bar, and all else is at 0 K. With the Fermi level less than 1.08 eV above the valence-band top its energy is below zero, so it would form until it had pushed the Fermi level back.", "The remaining notes are on the crystal's structure and ground state.", "Without spin–orbit coupling, a wide gap in r²SCAN of an oxide of Bi is typically within about 10% of the measured edge of absorption."]}, "run_times": {"this_property": ["Our DFT code, r²SCAN single point, 5 runs: from 16 s (20 atoms, 36 k-points) to 2.0 min (80 atoms, 1 k-point, spin-polarised, charged cell) on 4 vCPUs, summing to 5.3 min.", "Our DFT code, HSE06 single point with band energies (20 atoms, 24 k-points, bands at 7 k-points): 2.0 min on 16 vCPUs (AMD EPYC).", "Our DFT code, r²SCAN single point with band energies (20 atoms, 64 k-points, bands at 4 k-points): 19 s on 4 vCPUs (AMD EPYC).", "Our DFT code, r²SCAN DFPT Γ-point phonons, permittivity and Born charges with their ground state (20 atoms, 36 k-points, further k-points of its own for the field's response): 62 s on 16 vCPUs (AMD EPYC).", "pydefect, finite-size charge corrections, 8 runs: 2 to 3 s each on 4 vCPUs (AMD EPYC), summing to 18 s.", "Its runs, timed or not, include those on the perfect crystal, and any on an element, but not those behind its hull of competing phases."]}}